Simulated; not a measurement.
{"formula": "Li5CrO4", "space_group": "P2/m", "property": "magnetic ground state among collinear orders", "method": {"name": "r²SCAN+U (U = 1 eV on Cr)", "program": "dft", "known_error": "On oxides and halides with a U in our tests, it told rightly whether a magnet has a net moment or is an antiferromagnet in 158 of 184, missed measured ordered moments by 0.3 μB on average, and gave an order to 10 of 11 that really have none. Its competing phases and elements may have used any of our builds. Put on one zero, their energies agreed within 0.13 meV per atom in nine of ten, but about one magnetic run in fifty ended in another state."}, "notes": ["The moments are spins alone, and a site's is that within a sphere whose radius is about 0.4 of its atom's shortest bond.", "In our tests on oxides, the gap in r²SCAN with a U missed measured ones by 0.5 eV on average, and was about as often too wide as too narrow."], "caution": "Some of these results are doubtful; see the notes after them.", "values": {"magnetic_order": "antiferromagnetic", "kind_of_order_is_decided_in_this_method": true, "net_moment_μB_per_formula_unit": 0.0, "site_moments_μB": {"Cr": [2.46, -2.46]}, "list_of_orders": [{"order": "the ground state's order (spins opposed in all of the Cr–Cr pairs at 3.07 Å, all at 5.00 Å, none at 5.27 Å and all at 7.18 Å)", "energy_meV_per_magnetic_atom": -2.9}, {"order": "spins opposed in all of the Cr–Cr pairs at 3.07 Å, half at 5.00 Å, none at 5.27 Å and half at 7.18 Å", "energy_meV_per_magnetic_atom": -2.8}, {"order": "spins opposed in all of the Cr–Cr pairs at 3.07 Å, half at 5.00 Å, half at 5.27 Å and all at 7.18 Å", "energy_meV_per_magnetic_atom": -2.6}, {"order": "spins opposed in all of the Cr–Cr pairs at 3.07 Å, none at 5.00 Å, none at 5.27 Å and none at 7.18 Å", "energy_meV_per_magnetic_atom": -2.6}, {"order": "parallel spins", "energy_meV_per_magnetic_atom": 0}]}, "structure": {"cell": {"a": 5.012, "b": 3.061, "c": 5.273, "beta": 91.38}, "sites": [["Li", "1a", 0, 0, 0], ["Li", "2m", 0.3758, 0, 0.6751], ["Li", "2n", 0.341, 0.5, 0.1511], ["Cr", "1f", 0, 0.5, 0.5], ["O", "2m", 0.2203, 0, 0.3453], ["O", "2n", 0.2442, 0.5, 0.8123]], "relaxed_in": "r²SCAN+U (U = 1 eV on Cr)", "starting_structure": "a calculated one from the Open Quantum Materials Database"}, "ground_state": {"method": "r²SCAN+U", "program": "dft", "energy_above_hull_meV_per_atom": 46}, "notes_on_the_results": {"notes": ["By their coarse meshes of k-points, the list's energies can be several meV off.", "Spins are opposed in all of the Cr–Cr pairs at 3.06 Å. The spins form alternating (110) layers, 2.6 Å apart.", "This is the lowest state found from 13 collinear starts. The list's distances and energies, per Cr, are from rougher runs with fewer k-points, on the structure relaxed from parallel spins. With the two compared states relaxed and with the full k-points, this state lies 4.2 meV per Cr below parallel spins. The list leaves out further states, from −2.5 up."]}}